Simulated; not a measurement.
{"formula": "CsPb2PdBr8", "space_group": "P-1", "property": "effective masses", "method": {"name": "r²SCAN+rVV10 without spin–orbit coupling or phonons, as the bare bands' conductivity masses, averaged over each edge's carriers at 300 K", "program": "The DFT code and BoltzTraP2 26.3.1"}, "notes": ["A carrier's mass is the harmonic mean over directions.", "The distance to the next band is the least at one k-point, among the states within 0.1 eV of the edge.", "Spin–orbit coupling on its heavy atoms can change the masses markedly.", "The moments are held in their order, which a real crystal may have lost at 300 K. Another order, even of nearly the same energy, can halve or double a heavy mass.", "The remaining notes are on the crystal's structure and ground state.", "Without a U, the gap in r²SCAN+rVV10 of a compound with moments on an open d shell can be several times too narrow.", "r²SCAN+rVV10 can choose the wrong magnetic order, or give one to a crystal that really has none."], "caution": "Some of these results are doubtful; see the notes after them.", "values": {"electron_mass_mₑ": 5.0, "electron_masses_by_direction_mₑ": {"at 14° from [11−1]": 3.6, "at 14° from [1−11]": 4.7, "at 6° from [011]": 9.2}, "electron_density_of_states_mass_mₑ": 4.6, "effective_density_of_conduction_states_at_300_K_per_cm3": 2.5e+20, "distance_to_the_next_conduction_band_of_its_spin_eV": 0.15, "hole_mass_mₑ": 7.9, "hole_masses_by_direction_mₑ": {"at 9° from [01−1]": 5.8, "at 18° from [011]": 7.7, "at 13° from the normal to the bc plane": 13}, "hole_density_of_states_mass_mₑ": 5.1, "effective_density_of_valence_states_at_300_K_per_cm3": 2.9e+20, "distance_to_the_next_valence_band_of_its_spin_eV": 0.32}, "structure": {"cell": {"a": 6.77, "b": 6.95, "c": 8.974, "alpha": 67.77, "beta": 86.78, "gamma": 78.54}, "sites": [["Cs", "1a", 0, 0, 0], ["Pb", "2i", 0.4864, 0.6273, 0.7215], ["Pd", "1b", 0, 0, 0.5], ["Br", "2i", 0.0302, 0.675, 0.7549], ["Br", "2i", 0.2721, 0.1098, 0.6015], ["Br", "2i", 0.2744, 0.7488, 0.3776], ["Br", "2i", 0.4441, 0.2504, 0.0085]], "relaxed_in": "r²SCAN+rVV10", "starting_structure": "a calculated one from the Alexandria database"}, "ground_state": {"method": "r²SCAN+rVV10", "program": "dft", "energy_above_hull_meV_per_atom": 51, "magnetic_order": "antiferromagnetic"}, "notes_on_the_results": {"notes": ["The gap of these bands, 0.61 eV, is well under HSE06's, 1.36, so their edges may be other states than the real ones, or have other shapes.", "The magnetic cell is twice as large as the crystal's primitive cell. That folds the bands, so the next band can be the same one, brought from another wavevector."], "on_the_method": {"known_error": "We have no test on magnets or on bands as narrow as its electrons' and holes', whose masses depend strongly on the functional, and whose real carriers often hop as small polarons."}}, "run_times": {"this_property": ["r²SCAN+rVV10 single point with band energies, 5 runs (24 atoms, 60 k-points, spin-polarised): from 21 s (bands at 42 k-points) to 1.8 min (bands at 320 k-points) on 16 vCPUs, summing to 4.9 min.", "BoltzTraP2, band interpolation and Boltzmann transport (24 atoms, 16 bands, 289 irreducible k-points): 5 s on 4 vCPUs (AMD EPYC).", "Together these used 79 vCPU-minutes."]}}